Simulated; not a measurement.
{"formula": "CsSmGeSe4", "space_group": "P2_12_12_1", "property": "relaxed structure and ground state", "method": {"name": "r²SCANh", "program": "our DFT code", "in_general": "The crystal is relaxed with density functional theory in our DFT code, a plane-wave PAW code, using r²SCANh, a hybrid of r²SCAN with a tenth of exact exchange, with spin. DFT starts from a learned potential's guess (PET-MAD or PET-OMat) where that lies near the starting structure, and from the starting structure too where the guess goes far. A few collinear magnetic orders are tried wherever a moment survives, and the relaxation keeps the starting symmetry unless such an order lowers it. All this is at 0 K, for perfectly ordered crystals, without zero-point energy, spin–orbit coupling, a Hubbard U or long-range dispersion forces. Here r²SCAN relaxes each crystal first and searches its magnetic orders. r²SCANh then relaxes it again on a coarser k-mesh, and its energy is corrected to the usual mesh by the change that r²SCAN shows between the two. That leaves an error of about 2 meV per atom in an insulator, and up to 20 in a metal. Where both functionals give a crystal no moments and a gap of over 0.15 eV, and r²SCAN shows that the coarser mesh displaces its structure, that is corrected in the same way.", "caveats": ["Sm's empty 4f level may really lie below the conduction band, and narrow the gap.", "Holding 4f in the core can leave false steps in formation energy against La and Lu, which keep it in the valence. We haven't measured them in r²SCANh. A frozen 4f shell overstates the lanthanides' contraction. In our r²SCAN tests against measured cells, insulators' volumes were typically 2% too large with Pr or Nd and 1 to 2% too small with Dy to Tm, against 0.5% too large with Y, La or Lu.", "Our PAW files hold the 4f electrons of Sm in the core, as those of a trivalent ion, so its 4f moments and levels are left out unless a method treats that shell by name."]}, "notes": ["Sm is calculated as trivalent, with its 4f electrons held in the core, so their moment and levels are left out. Its PAW file is pslibrary's, regenerated by Quantum ESPRESSO 7.5's atomic code with an added f projector that was set by agreement with VASP."], "structure": {"cell": {"a": 6.798, "b": 7.132, "c": 18.538}, "sites": [["Cs", "4a", -0.0129, 0.0068, 0.0308], ["Sm", "4a", 0.2074, 0.5182, 0.7268], ["Ge", "4a", 0.2106, 0.0177, 0.3336], ["Se", "4a", 0.057, 0.7437, 0.8549], ["Se", "4a", 0.0608, 0.5144, 0.0904], ["Se", "4a", 0.0972, 0.2547, 0.8469], ["Se", "4a", 0.1008, 0.0839, 0.2166]], "relaxed_in": "r²SCANh", "starting_structure": "a measured one from the Crystallography Open Database", "before_relaxation": {"space_group": "P2_12_12_1", "cell": {"a": 6.707, "b": 7.067, "c": 18.334}, "sites": [["Cs", "4a", 0.007, 0.0073, 0.0307], ["Sm", "4a", 0.2068, 0.5184, 0.7265], ["Ge", "4a", 0.2108, 0.0177, 0.3356], ["Se", "4a", 0.0556, 0.7395, 0.8564], ["Se", "4a", 0.0641, 0.5145, 0.0879], ["Se", "4a", 0.0958, 0.2576, 0.8492], ["Se", "4a", 0.1034, 0.0794, 0.2161]]}}, "values": {"volume_Å3_per_atom": 32.1, "density_g_per_cm3": 4.96, "band_gap_eV": 2.73, "least_direct_gap_eV": 2.73, "magnetic_order_without_4f_moments": "none"}, "measured": ["Measured at 298 K: a = 6.707 Å, b = 7.067 Å and c = 18.334 Å (Martin and Dorhout, Inorganic Chemistry, 2003; COD 4310304). The relaxed volume is 3.4% larger. In the measured cell, the relaxed fractional coordinates put every atom within 0.14 Å of its measured place."], "notes_on_the_results": {"notes": ["Relaxed CsSmGeSe₄: space group P2_12_12_1, 28 atoms in the primitive cell, 32.10 Å³ per atom, 4.96 g/cm³", "Neighbours: Cs has 9 Se at 3.57 to 4.50 Å and 3 Ge (1 at 4.20, 1 at 4.51 and 1 at 4.63 Å) [1 more Se at 4.76 Å]. Sm has 7 Se at 2.96 to 3.13 Å. Ge has 4 Se at 2.32 to 2.36 Å [GeSe₄ tetrahedron, angles 102 to 116°]. Se1 and Se3 have 1 Ge at 2.35 to 2.36 Å, 2 Sm at 3.00 to 3.06 Å and 2 Cs at 3.79 to 4.03 Å. Se2 has 1 Ge at 2.32 Å, 1 Sm at 2.99 Å and 4 Cs (3 at 3.67 to 3.82 and 1 at 4.50 Å). Se4 has 1 Ge at 2.34 Å, 2 Sm at 2.96 and 3.13 Å and 1 Cs at 3.57 Å. The shortest Sm–Ge distance is 3.57 Å.", "DFT ends in this structure both from the starting structure and from a learned potential's guess. Those two relaxations were in r²SCAN, from whose result r²SCANh went on.", "Formation energy: −1.413 eV per atom, from bcc Cs (space group Im-3m), rhombohedral Sm (space group R-3m), Ge (space group Fd-3m) and trigonal Se (space group P3_121).", "Holding 4f in the core can leave false steps in formation energy against La and Lu, which keep it in the valence. We haven't measured them in r²SCANh. A frozen 4f shell overstates the lanthanides' contraction. In our r²SCAN tests against measured cells, insulators' volumes were typically 2% too large with Pr or Nd and 1 to 2% too small with Dy to Tm, against 0.5% too large with Y, La or Lu. Sm's empty 4f level may really lie below the conduction band, and narrow the gap.", "Magnetism: no moments. Sm's 4f moment is left out, since its 4f electrons are held in the core.", "r²SCAN had relaxed the crystal to 32.16 Å³ per atom.", "Band gap (r²SCANh): 2.73 eV, direct, at Γ. On this structure r²SCAN's gap is 2.16 eV, and direct."]}, "run_times": {"this_calculation": ["The learned potential PET-OMat, first guess at the structure, which DFT may not use (28 atoms): 8 s on 4 vCPUs (AMD EPYC).", "Our DFT code, r²SCAN single point, 3 runs (28 atoms): from 30 s (9 k-points) to 80 s (12 k-points, spin-polarised) on 4 vCPUs, summing to 3.1 min.", "Our DFT code, r²SCAN single point, 2 runs (28 atoms, 50 k-points): 26 to 38 s each on 16 vCPUs.", "Our DFT code, r²SCAN relaxation, 2 runs (28 atoms): 14 s (8 k-points, 5 steps) and 51 s (12 k-points, 7 steps) on 16 vCPUs.", "Our DFT code, r²SCANh relaxation (28 atoms, 9 k-points, 4 steps): 5.0 min on 32 vCPUs (AMD EPYC).", "Our DFT code, r²SCAN single point with band energies (28 atoms, 12 k-points, bands at 33 k-points): 44 s on 16 vCPUs (Intel Xeon).", "Our DFT code, r²SCAN single point with band energies (28 atoms, 12 k-points, bands at 4 k-points): 56 s on 4 vCPUs (Intel Xeon).", "Our DFT code, r²SCANh single point (28 atoms, 12 k-points): 2.5 min on 32 vCPUs (AMD EPYC).", "Together these used 5.0 vCPU-hours."]}}